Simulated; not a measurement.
{"material": "amorphous Nb₅₉Ta₂₄Ge₁₇ oxide", "family": "optical oxide films and glasses", "design": {"base": "Nb", "second": "Ge", "second_percent": 17, "third": "Ta", "third_percent": 24, "fourth": null, "fourth_percent": 0}, "nominal_atomic_percent": {"Ge": 4.98, "Nb": 17.28, "O": 70.72, "Ta": 7.03}, "method": "One cell of this glass, which learned potentials quenched from the melt and DFT then relaxed. One cell's values scatter about the glass's. Springs kept the hot anions from pairing. So fast a quench leaves more disorder than a real glass has, and the composition may really crystallise or unmix. VASP then calculated the cells in r²SCAN+rVV10 at one k-point, without spin. A cell counts as relaxed if no force is over 0.15 eV/Å. A learned potential proposes how the ions follow a strain or a field, and directions in which it slides are pinned. That can leave one cell's modulus a fifth too high. The moduli are Voigt's averages, an upper bound. Neighbours are counted within 1.32 times the cation's usual distance to its three nearest anions, and their means are over the cations. The mean bond length averages each kind of bond's median. The formation energy is from the elements' crystals and molecules, whose runs had their own cutoff and k-meshes, with no correction. The electrons' responses are plain r²SCAN's. The spectrum is of independent electrons on a finer mesh, with the empty bands raised by HSE06's shift. Tauc's line is fitted where α is 30,000 to 200,000 per cm, and no gap is given where it ends well below the cells' lowest transitions. The index is at 633 nm, from ε∞ in a finite field, with that spectrum's dispersion.", "check_against_measurements": {"summary": "Against measurements on dense films and bulk glasses of oxides and oxynitrides, this method's mean error, and its root-mean-square error in a change, were: density 1% low and 5% (45 cases); Young's modulus 18% low and 21% (29 cases); index 1% high and 3% (34 cases); dielectric constant κ 3% low and 37% (76 cases); Tauc gap 13% low and 23% (31 cases, and 1 with no value). Over amorphous materials of all sorts, they were 1% high and 2% for 50 bond lengths, and 1% high and 13% for 53 coordination numbers. No formation energy or thermal conductivity was compared.", "properties": {"density": {"bar": "met", "least_change_taken_as_resolved": "12%"}, "Young's modulus": {"bar": "missed, with an error in a change of 21% (23% among films), against a bar of 11% and 64% for predicting no change", "least_change_taken_as_resolved": "26%"}, "refractive index": {"bar": "missed, with an error in a change of 4.1% among films, against a bar of 3.5% and 19% for predicting no change", "least_change_taken_as_resolved": "7%"}, "dielectric constant κ": {"bar": "missed, with an error in a change of 37% (45% among films), against a bar of 15% and 90% for predicting no change", "least_change_taken_as_resolved": "57%"}, "Tauc gap": {"bar": "missed, with an error in a change of 23%, against a bar of 9% and 39% for predicting no change", "least_change_taken_as_resolved": "26%"}, "mean bond length": {"bar": "missed, with an error in a change of 2.7% among films, against a bar of 2% and 22% for predicting no change", "least_change_taken_as_resolved": "4%"}, "mean coordination number": {"bar": "missed, with an error in a change of 13% (15% among films), against a bar of 10% and 69% for predicting no change", "least_change_taken_as_resolved": "17%"}}}, "atoms_in_the_cell": {"Ge": 5, "Nb": 17, "O": 70, "Ta": 7}, "density_g_per_cm3": 5.325, "youngs_modulus_gpa": 79.788, "mean_coordination": 5.724, "mean_bond_length_angstrom": 1.954, "formation_energy_ev_per_atom": -2.714, "static_dielectric_constant": 19.705, "refractive_index": 2.146, "tauc_gap_ev": 4.176, "bulk_modulus_gpa": 54.837, "shear_modulus_gpa": 31.725, "electronic_dielectric_constant": 4.389, "hse06_gap_between_levels_at_gamma_ev": 4.21, "failures": [], "structure_from_the_learned_potential": {"cubic_cell_side_angstrom": 11.191, "positions_angstrom": {"Ge": [[4.306, 10.923, 11.072], [0.57, 6.569, 7.466], [2.056, 1.581, 6.105], [8.648, 0.388, 1.617], [1.416, 1.008, 0.132]], "Nb": [[10.46, 3.589, 6.072], [7.37, 2.535, 6.843], [9.299, 9.19, 7.259], [6.647, 2.051, 10.381], [1.738, 7.405, 10.684], [6.953, 5.601, 8.355], [1.621, 8.379, 3.124], [6.423, 8.414, 6.011], [6.47, 8.99, 2.663], [8.753, 8.579, 0.096], [0.584, 4.265, 9.847], [9.375, 9.533, 4.216], [3.444, 0.373, 3.136], [1.102, 10.66, 8.767], [8.665, 3.312, 2.708], [6.584, 0.521, 4.042], [5.529, 7.598, 11.096]], "O": [[9.625, 1.957, 1.92], [9.274, 2.284, 6.723], [7.129, 0.955, 5.786], [5.441, 4.767, 3.478], [1.718, 1.229, 1.859], [4.973, 2.937, 10.779], [9.539, 3.838, 4.46], [9.115, 5.241, 2.076], [3.516, 5.121, 4.926], [1.626, 8.219, 1.135], [0.597, 6.179, 9.2], [7.913, 4.376, 7.244], [7.438, 9.389, 7.37], [5.935, 3.388, 5.888], [2.988, 7.039, 3.189], [8.005, 1.208, 0.092], [8.743, 8.203, 5.539], [4.955, 1.488, 4.121], [3.375, 2.693, 6.175], [4.288, 9.197, 11.043], [8.332, 8.625, 2.699], [3.473, 6.797, 10.432], [2.547, 10.009, 2.665], [8.947, 8.833, 9.535], [2.198, 8.793, 4.979], [6.794, 9.056, 0.611], [5.443, 5.664, 0.225], [1.151, 2.78, 0.042], [4.547, 7.266, 5.649], [8.982, 0.06, 3.44], [11.095, 3.595, 8.355], [3.062, 2.737, 3.357], [2.474, 4.28, 9.567], [10.193, 7.371, 0.575], [3.207, 4.319, 1.04], [5.011, 10.321, 3.458], [0.677, 2.56, 5.521], [0.012, 5.326, 6.389], [4.219, 0.648, 1.382], [1.549, 1.007, 7.664], [5.183, 4.929, 8.785], [8.402, 6.025, 9.413], [6.796, 6.795, 6.901], [7.37, 2.302, 3.498], [7.615, 6.847, 0.448], [2.724, 0.252, 10.365], [10.085, 4.57, 10.998], [2.481, 9.778, 7.668], [6.909, 1.855, 8.485], [6.347, 7.571, 4.155], [7.088, 9.853, 4.573], [11.109, 9.278, 3.619], [4.931, 9.44, 6.582], [0.497, 4.209, 2.455], [10.636, 7.851, 7.334], [6.089, 7.38, 9.419], [9.699, 10.447, 5.887], [2.441, 0.458, 4.818], [1.24, 8.867, 9.671], [10.652, 10.392, 8.128], [1.089, 5.703, 0.344], [7.5, 3.649, 1.174], [0.209, 0.288, 10.363], [5.613, 0.436, 10.199], [7.324, 3.923, 9.926], [0.302, 6.86, 3.087], [2.234, 7.029, 7.223], [5.237, 7.605, 2.091], [9.41, 10.223, 0.812], [6.953, 11.098, 2.144]], "Ta": [[8.238, 5.069, 0.01], [3.183, 8.515, 6.481], [4.202, 4.619, 10.425], [4.405, 3.511, 4.756], [1.987, 3.285, 1.897], [10.867, 5.907, 1.67], [4.665, 6.441, 3.857]]}}, "structure_relaxed_by_dft": {"cubic_cell_side_angstrom": 11.052, "positions_angstrom": {"Ge": [[4.26, 10.778, 10.942], [0.664, 6.566, 7.392], [1.923, 1.69, 6.059], [8.584, 0.416, 1.664], [1.381, 1.021, 0.194]], "Nb": [[10.142, 3.687, 6.105], [7.399, 2.304, 6.773], [9.201, 9.094, 7.248], [6.644, 2.005, 10.315], [1.792, 7.337, 10.561], [6.92, 5.374, 8.102], [1.573, 8.251, 3.115], [6.373, 8.212, 5.886], [6.374, 8.827, 2.555], [8.689, 8.561, 0.122], [0.509, 4.253, 9.762], [9.236, 9.39, 4.199], [3.329, 0.419, 3.149], [1.062, 10.609, 8.681], [8.408, 3.329, 2.743], [6.47, 0.423, 3.986], [5.515, 7.485, 10.819]], "O": [[9.475, 2.023, 2.023], [9.253, 2.041, 6.574], [6.986, 0.777, 5.769], [5.432, 4.613, 3.395], [1.673, 1.269, 1.919], [4.899, 2.843, 10.583], [9.26, 3.88, 4.434], [8.813, 5.212, 2.013], [3.554, 5.054, 4.901], [1.601, 8.155, 1.114], [0.574, 6.162, 9.12], [8.148, 4.214, 7.073], [7.326, 9.131, 7.312], [5.967, 3.345, 5.937], [2.912, 6.88, 3.104], [8.037, 1.137, 0.088], [8.677, 8.033, 5.485], [4.826, 1.386, 4.201], [3.34, 2.68, 6.158], [4.154, 9.045, 10.817], [8.254, 8.526, 2.575], [3.546, 6.6, 10.386], [2.487, 9.888, 2.667], [8.885, 8.779, 9.403], [2.124, 8.619, 4.952], [6.666, 9.036, 0.515], [5.68, 5.458, 0.022], [1.117, 2.796, 0.094], [4.517, 7.249, 5.462], [8.766, 0.104, 3.497], [10.829, 3.617, 8.272], [3.064, 2.726, 3.343], [2.412, 4.225, 9.415], [10.079, 7.328, 0.538], [3.25, 4.306, 1.015], [4.949, 10.129, 3.423], [0.588, 2.739, 5.544], [11.047, 5.373, 6.331], [4.155, 0.641, 1.402], [1.476, 1.127, 7.649], [5.133, 4.773, 8.529], [8.232, 5.963, 9.243], [6.745, 6.506, 6.622], [7.125, 2.269, 3.487], [7.501, 6.884, 0.4], [2.686, 0.313, 10.244], [9.874, 4.577, 10.892], [2.412, 9.772, 7.517], [6.974, 1.689, 8.434], [6.343, 7.355, 3.983], [7.011, 9.618, 4.487], [10.963, 9.239, 3.569], [4.933, 9.326, 6.539], [0.46, 4.212, 2.479], [10.688, 7.925, 7.207], [5.974, 7.28, 9.119], [9.505, 10.341, 5.849], [2.258, 0.517, 4.788], [1.284, 8.781, 9.539], [10.446, 10.404, 8.083], [1.065, 5.652, 0.372], [7.307, 3.461, 1.04], [0.154, 0.302, 10.315], [5.617, 0.381, 10.115], [7.296, 3.801, 9.653], [0.186, 6.808, 3.057], [2.375, 6.945, 7.279], [5.146, 7.45, 1.949], [9.423, 10.136, 0.894], [6.85, 10.959, 2.086]], "Ta": [[7.934, 5.024, 11.045], [3.19, 8.468, 6.438], [4.167, 4.522, 10.201], [4.449, 3.426, 4.772], [1.986, 3.333, 1.903], [10.63, 5.818, 1.639], [4.631, 6.305, 3.726]]}}, "run_times": ["melt and quench on the learned potential PET-MAD-S 1.6 (with VASP's single points, to correct its pressure), 6 runs (99 atoms): 8,221 to 9,141 s each on 4 vCPUs (AMD EPYC).", "r²SCAN+rVV10 relaxation in VASP, 6 runs (99 atoms): 835 to 2,676 s each on 16 vCPUs (AMD EPYC, Intel Xeon).", "r²SCAN response to a field in VASP, 4 runs (99 atoms): 2,319 to 5,296 s each on 16 vCPUs (AMD EPYC, Intel Xeon).", "r²SCAN response to a field in VASP (again, by damped steps, as the Born charges had missed their sum rule), 2 runs (99 atoms): 3,129 to 4,460 s each on 16 vCPUs (AMD EPYC, Intel Xeon).", "r²SCAN+rVV10 force constants in VASP, 4 runs (99 atoms): 830 to 2,583 s each on 16 vCPUs (AMD EPYC).", "r²SCAN+rVV10 elastic constants in VASP, 6 runs (99 atoms): 1,465 to 4,673 s each on 16 vCPUs (AMD EPYC, Intel Xeon).", "HSE06 levels in VASP, 4 runs (99 atoms): 260 to 458 s each on 16 vCPUs (AMD EPYC, Intel Xeon).", "r²SCAN optical spectrum in VASP, 4 runs (99 atoms): 718 to 1,378 s each on 16 vCPUs (AMD EPYC, Intel Xeon)."]}